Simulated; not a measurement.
{"formula": "Pd2SI2", "space_group": "I4_1/amd", "property": "Bader charges", "method": {"name": "r²SCAN+rVV10, with Bader's analysis of the density", "program": "our DFT code", "known_error": "In our tests on over 100 crystals, our DFT code's and VASP's mean charges of an element differed by 0.01 e in the median, and by about 0.3 e at most, in perchlorates, where our DFT code's match a calculation with all the electrons."}, "notes": ["A Bader charge is not an oxidation state: in a salt it's usually smaller, and in an alloy it also counts how the atoms share the space.", "Our own script averages the atoms' charges, and gives any maximum of the density on a bond between two like atoms of a non-metal or metalloid to those atoms.", "The values leave out spin–orbit coupling."], "caution": "The crystal's structure or ground state is in some doubt; see the notes after the results.", "values": {"mean_charges_e": {"Pd": 0.3, "S": -0.4, "I": -0.1}, "mean_basin_volumes_Å3": {"Pd": 21.6, "S": 18.2, "I": 43.9}}, "structure": {"origin_choice": 2, "cell": {"a": 7.252, "c": 11.332}, "sites": [["Pd", "8c", 0, 0, 0], ["S", "4a", 0, 0.75, 0.125], ["I", "8e", 0, 0.25, 0.1685]], "relaxed_in": "r²SCAN+rVV10", "starting_structure": "a calculated one, made by putting other elements into a structure from the Materials Project or the Crystallography Open Database and relaxing it with the learned potential PET-OMat"}, "ground_state": {"method": "r²SCAN+rVV10", "program": "our DFT code", "energy_above_hull_meV_per_atom": 44, "magnetic_order": "none"}, "notes_on_the_results": {"notes": ["The remaining notes are on the crystal's structure and ground state.", "In our tests on compounds of Rh, Ir, Pd, Pt or Au with oxygen or a halogen, so narrow a gap in r²SCAN+rVV10 was typically 45 to 65% narrower than HSE06's, which may itself be too wide."]}, "run_times": {"this_property": ["Our DFT code, r²SCAN+rVV10 single point with Bader charges (10 atoms, 5×5×5 k-mesh): 36 s on 4 vCPUs (Intel Xeon)."]}}